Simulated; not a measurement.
{"formula": "Sc4C3", "space_group": "I-43d", "property": "vacancy", "of": {"defect": "C vacancy", "charge": 0}, "method": {"name": "r²SCAN supercell, relaxed in a fixed cell", "program": "dft", "known_error": "In 25 pure metals the vacancy's energy was 0.3 eV from the measured one on average and up to 1.1 eV off, and five vacancies other than O's in compounds with a gap were 0.2 to 1.1 eV too low; no alloy or metallic compound was checked, and of magnetic compounds only two oxides, whose O vacancies were 0.3 and 0.9 eV too high."}, "notes": ["It is in a supercell of 70 atoms that repeats every 10.2 Å.", "In the compound the chemical potential of C is at most its element's, and wherever it is lower, the vacancy costs less by as much.", "Only the neutral defect was calculated, though in a crystal with a gap a charged one may cost less.", "The remaining notes are on the crystal's structure and ground state.", "In an intermetallic compound, boride, carbide or silicide of a transition metal, the gap in r²SCAN can be too wide as well as too narrow."], "structure": {"cell": {"a": 7.203}, "sites": [["Sc", "16c", 0.0491, 0.0491, 0.0491], ["C", "12a", 0.375, 0, 0.25]], "relaxed_in": "r²SCAN", "starting_structure": "a calculated one from the Materials Project"}, "values": {"formation_energy_with_its_atom_put_in_its_element_eV": 2.4, "element_as": "graphite (space group P6_3/mmc)", "change_of_net_moment_muB": 0.0}, "ground_state": {"method": "r²SCAN", "program": "dft", "energy_above_hull_meV_per_atom": 0, "magnetic_order": "none"}, "notes_on_the_results": {"notes": ["With no atom moved, it would take 2.66 eV in a run without spin, and perhaps less with spin.", "Relaxing moves the nearest atoms: 4 Sc by under 0.01 Å on average.", "The crystal's gap in r²SCAN is 0.58 eV, and the vacancy leaves 2.0 electrons in it, about 0.4 eV above the valence band (from 0.3 to 0.8 eV in this cell).", "A learned potential (PET-OMat) gave DFT its first guess, and found no other low minimum by pushing the atoms around this vacancy."]}, "run_times": {"this_property": ["The learned potential PET-OMat, relaxations of a supercell with a vacancy (69 atoms, 1 defect position): 19 s on 16 vCPUs (AMD EPYC).", "r²SCAN relaxation in a fixed cell, 2 runs (16 k-points): 4.5 min (70 atoms, 4 steps) and 6.4 min (69 atoms, 5 steps) on 16 vCPUs (AMD EPYC).", "r²SCAN single point, 4 runs (69 atoms): from 61 s (16 k-points) to 4.4 min (16 k-points, spin-polarised) on 16 vCPUs, summing to 9.8 min.", "r²SCAN single point, 2 runs (14 atoms): 8 s (80 k-points) and 9 s (250 k-points) on 4 vCPUs (AMD EPYC).", "Together these used 5.6 vCPU-hours.", "Its runs, timed or not, include those on the perfect crystal, but not any shared ones behind its element's energy."]}}